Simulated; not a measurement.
{"formula": "C13H11CuN3O2S", "space_group": "P-1", "property": "band gap", "method": {"name": "HSE06, without phonons or spin–orbit coupling", "program": "dft", "known_error": "In our tests on nine magnetic oxides of copper, HSE06's gap was always wider than the measured one, by 1.4 eV on average."}, "notes": ["The least direct gap is taken within one spin.", "Excitations within a partly filled d shell can absorb light far below this gap.", "Coordinates of k are in the reciprocal axes of the conventional cell.", "The remaining notes are on the crystal's structure and ground state.", "r²SCAN binds monovalent Cu in oxides too weakly against divalent Cu and the metal, by about 0.1 eV for each Cu atom in our test against measurement. So it makes Cu₂O unstable against CuO and Cu, though the real one is stable.", "r²SCAN+rVV10 can choose the wrong magnetic order, or give one to a crystal that really has none."], "caution": "The crystal's structure or ground state is in some doubt; see the notes after the results.", "values": {"band_gap_eV": 3.39, "gap_type": "between opposite spins", "valence_top_at": "zone-boundary point k = (0.5, 0, 0)", "conduction_bottom_at": "zone-boundary point k = (0, 0.5, 0)", "least_direct_gap_eV": 3.43, "least_direct_gap_at": "zone-boundary point k = (0.5, 0, 0)", "sizes_of_the_largest_moments_within_atomic_spheres_μB": {"Cu": 0.75}}, "structure": {"cell": {"a": 8.072, "b": 9.283, "c": 9.251, "alpha": 68.74, "beta": 72.22, "gamma": 79.79}, "sites": [["Cu", "2i", 0.0819, 0.3415, 0.0488], ["C", "2i", 0.0466, 0.8611, 0.2397], ["C", "2i", 0.0858, 0.1677, 0.6154], ["C", "2i", 0.0835, 0.0166, 0.1532], ["C", "2i", 0.1236, 0.8935, 0.6584], ["C", "2i", 0.1449, 0.7424, 0.178], ["C", "2i", 0.1703, 0.0446, 0.5658], ["C", "2i", 0.2191, 0.0533, 0.0079], ["C", "2i", 0.2768, 0.7775, 0.0402], ["C", "2i", 0.3192, 0.9341, 0.9524], ["C", "2i", 0.3536, 0.3744, 0.2356], ["C", "2i", 0.3811, 0.2435, 0.8026], ["C", "2i", 0.4599, 0.9784, 0.815], ["C", "2i", 0.4915, 0.1326, 0.7415], ["O", "2i", 0.1177, 0.5324, 0.8617], ["O", "2i", 0.184, 0.5876, 0.535], ["N", "2i", 0.0008, 0.8635, 0.7965], ["N", "2i", 0.2486, 0.2049, 0.9324], ["N", "2i", 0.2623, 0.3809, 0.1557], ["H", "2i", 0.1168, 0.2859, 0.5442], ["H", "2i", 0.114, 0.6234, 0.245], ["H", "2i", 0.1565, 0.5499, 0.6527], ["H", "2i", 0.1847, 0.7953, 0.6196], ["H", "2i", 0.2286, 0.5687, 0.849], ["H", "2i", 0.2729, 0.0633, 0.455], ["H", "2i", 0.2731, 0.5142, 0.4986], ["H", "2i", 0.3537, 0.6861, -0.0035], ["H", "2i", 0.4031, 0.3658, 0.7469], ["H", "2i", 0.3994, 0.828, 0.3622], ["H", "2i", 0.4578, 0.1109, 0.2285], ["S", "2i", 0.4825, 0.3604, 0.3465]], "relaxed_in": "r²SCAN+rVV10", "starting_structure": "a measured one from the Crystallography Open Database"}, "ground_state": {"method": "r²SCAN+rVV10", "program": "dft", "energy_above_hull_meV_per_atom": 207, "band_gap_eV": 1.75, "magnetic_order": "ferromagnetic", "kind_of_order_is_decided_in_this_method": false}, "notes_on_the_results": {"notes": ["The valence top is in the minority spin, and the conduction bottom in the other.", "The remaining notes are on the crystal's structure and ground state.", "Its volume ends 6% smaller than in the measured structure from which it began. The calculation leaves out thermal and zero-point expansion.", "The magnetic order is undecided, since the lowest states are too close to rank with confidence."]}, "run_times": {"this_property": ["HSE06 single point with band energies (62 atoms, 12 k-points, bands at 7 k-points, spin-polarised): 1.8 min on 32 vCPUs (Intel Xeon)."]}}